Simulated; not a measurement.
{"formula": "CaAlAsO", "space_group": "P6_3mc", "property": "refractive index and optical absorption", "method": {"name": "r²SCAN by independent particles, moved to HSE06's gap, without excitons, local fields, phonons or spin–orbit coupling", "program": "dft", "known_error": "In our tests on 54 crystals with direct gaps over 1.2 eV, it missed the refractive index measured below the gap by 3% on average, while Abbe numbers were about a quarter too high, and absorption near the edge was often only half the measured."}, "notes": ["The onsets share the error of HSE06's gap. In our tests on 150 semiconductors to which it gave 1 to 4 eV, HSE06 missed the measured gap by 0.3 eV on average, and was up to about 1 eV too narrow in ionic ones.", "The remaining notes are on the crystal's structure and ground state.", "The gap in r²SCAN is typically 20 to 30% too narrow, by our tests."], "caution": "Some of these results are doubtful; see the notes after them.", "structure": {"cell": {"a": 3.898, "c": 11.277}, "sites": [["Ca", "2b", "1/3", "2/3", 0], ["Al", "2a", 0, 0, 0.2195], ["As", "2b", "1/3", "2/3", 0.3025], ["O", "2a", 0, 0, 0.0642]], "relaxed_in": "r²SCAN", "starting_structure": "a calculated one from the Alexandria database"}, "values": {"refractive_index_at_long_wavelengths": 2.42, "electronic_permittivity": 5.83, "refractive_index_at_589_nm": 2.56, "refractive_index_at_589_nm_by_polarisation": {"across c": 2.68, "along c": 2.32}, "birefringence_at_long_wavelengths": 0.28, "birefringence_at_589_nm": 0.363, "abbe_number": 13, "onset_of_direct_absorption_at_1_per_μm_eV": 3.76, "onset_above_band_gap_eV": 0.91, "onset_of_direct_absorption_at_10_per_μm_eV": 4.06, "direct_absorption_at_589_nm_per_μm": 0, "efficiency_of_an_ideal_solar_cell_0.5_μm_thick_by_direct_absorption_percent": 0.8}, "ground_state": {"method": "r²SCAN", "program": "dft", "energy_above_hull_meV_per_atom": 44, "magnetic_order": "none"}, "notes_on_the_results": {"notes": ["Every transition is moved up by 0.31 eV, which makes the least direct gap 3.27 eV, as in HSE06. The band gap in HSE06 is 2.86 eV, and without phonons nothing is absorbed between the two.", "The transition across r²SCAN's least direct gap, at Γ, is allowed: its Kane energy 2|p|²/m is 1.81 eV, as a mean over polarisations (2.7 across c and 0.00 along c). That is summed over the 2 transitions within about 0.03 eV of the lowest.", "Direct absorption that is under 1 per μm, but can still matter in a thick piece, begins at the least direct gap of 3.27 eV.", "Some polarisation reaches 1 per μm at 3.76 eV, and at 4.30 eV all of them do, a spread of 0.54 eV. By axis, it is first reached at 3.76 eV across c and 4.30 eV along c.", "Up to 10 eV, the mean ε₂, smoothed, has peaks of 14 at 5.2 eV and 10 at 7.2 eV.", "Sunlight (AM1.5G) offers 2.7 mA/cm² above the band gap of 2.86 eV, of which a film 500 nm thick on a mirror, with no reflection at its front, absorbs 0.3 by direct transitions. With only the radiative loss of a perfect absorber with that gap, a film's efficiency would be 0.8%. With so indirect a gap a real film also absorbs with a phonon's help, as silicon does, and could be far more efficient.", "Spin–orbit coupling, which is left out, narrows the band gap by 0.10 eV, and may move the onsets by as much."]}, "run_times": {"this_property": ["HSE06 single point (8 atoms, 72 k-points): 16 s on 16 vCPUs (AMD EPYC).", "r²SCAN single point with independent-particle optics, 2 runs (8 atoms, 147 k-points): 11 s (1 k-point for the optics, 25 empty bands) and 2.4 min (40 empty bands) on 4 vCPUs (AMD EPYC).", "Together these used 14 vCPU-minutes."]}}